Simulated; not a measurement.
{"formula": "C5H4BrNO", "space_group": "Pna2_1", "property": "orbital make-up of the electronic states", "method": {"name": "r²SCAN+rVV10, with Löwdin's projections of the states", "program": "our DFT code", "known_error": "In our tests on 61 crystals, our DFT code and VASP agreed within 0.05 eV on a centre and 1 point on a share nine times in ten, but another choice of orbitals often changes a share by 10 to 60% of itself, and typically moves a centre by 0.1 eV, or by 0.3 for an early metal's d and 0.7 for a metal's p."}, "notes": ["Our DFT code projects the states on free atoms' orbitals, made orthogonal by Löwdin's method, and our own script averages over energy, so counts and shares are approximate.", "A shell's centre is the mean energy of the middle 80% of its filled states, over all its element's atoms, and its marks are the means around their 10% and 90% points. Its count includes its share of the bonds, so a formally empty shell has one too.", "Energies are from the valence-band top, and states are counted down to −12 eV. A shell may have gaps between its marks, so its centre is a mean and needn't be a level. Weight in a distant band can pull a mark far out, and the centre too.", "The shares of the highest filled and the lowest empty state are means over any states that are degenerate with them. Those within 0.3 eV can differ, since a flatter band nearby can outweigh that state.", "The rest of the states lies in shells that aren't named, such as most elements' outer s, or in no orbital, as between the atoms.", "These states are calculated without spin–orbit coupling, which would split Br 4p.", "The remaining notes are on the crystal's structure and ground state.", "In a crystal of molecules, the gap in r²SCAN+rVV10 was typically 35 to 45% narrower than by G₀W₀ in our tests."], "caution": "Some of these results are doubtful; see the notes after them.", "values": {"filled_shells": {"C 2p": {"electrons_per_atom": 2.7, "centre_eV": -5.06, "lower_mark_eV": -9.8, "upper_mark_eV": -0.8}, "H 1s": {"electrons_per_atom": 0.6, "centre_eV": -6.23, "lower_mark_eV": -10.4, "upper_mark_eV": -3.3}, "O 2p": {"electrons_per_atom": 4.7, "centre_eV": -4.51, "lower_mark_eV": -9.1, "upper_mark_eV": -0.7}, "N 2p": {"electrons_per_atom": 3.5, "centre_eV": -4.37, "lower_mark_eV": -10.1, "upper_mark_eV": -1.2}, "Br 4p": {"electrons_per_atom": 5.0, "centre_eV": -2.31, "lower_mark_eV": -5.6, "upper_mark_eV": -1.0}}, "shares_within_0.3_eV_of_the_valence_band_top_percent": {"C 2p": 61, "O 2p": 23, "Br 4p": 14, "N 2p": 1, "the rest": 1}, "shares_within_0.3_eV_of_the_conduction_band_bottom_percent": {"C 2p": 65, "N 2p": 25, "Br 4p": 2, "H 1s": 1, "the rest": 7}, "shares_of_the_highest_filled_state_percent": {"C 2p": 60, "O 2p": 22, "Br 4p": 15, "N 2p": 1, "the rest": 2}, "shares_of_the_lowest_empty_state_percent": {"C 2p": 63, "N 2p": 25, "Br 4p": 2, "H 1s": 1, "the rest": 9}}, "structure": {"cell": {"a": 11.43, "b": 12.667, "c": 3.832}, "sites": [["C", "4a", 0.0586, 0.1108, 0], ["C", "4a", 0.1104, 0.2669, 0.259], ["C", "4a", 0.1745, 0.0858, 0.9348], ["C", "4a", 0.2305, 0.2499, 0.2077], ["C", "4a", 0.2391, 0.656, 0.5385], ["H", "4a", -0.0132, 0.0599, 0.923], ["H", "4a", 0.1093, 0.8004, 0.7591], ["H", "4a", 0.1475, 0.6392, 0.4898], ["H", "4a", 0.1975, 0.0122, 0.8078], ["O", "4a", 0.193, 0.8207, 0.8212], ["N", "4a", 0.0283, 0.2007, 0.1607], ["Br", "4a", 0.0613, 0.3943, 0.4776]], "relaxed_in": "r²SCAN+rVV10", "starting_structure": "a measured one from the Crystallography Open Database"}, "ground_state": {"method": "r²SCAN+rVV10", "program": "our DFT code", "energy_above_hull_meV_per_atom": 320, "magnetic_order": "none"}, "notes_on_the_results": {"notes": ["What a shell has below the lowest energy that is counted, as in the 2s bands of N, O and F, is left out, so its count can be short. That limit may run through a band here, so the marks and centres of H 1s and N 2p may depend on it."]}, "run_times": {"this_property": ["Our DFT code, r²SCAN+rVV10 single point with density of states (48 atoms, 63 k-points, 375-point k-mesh for the density of states): 70 s on 16 vCPUs (AMD EPYC)."]}}